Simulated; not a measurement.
{"formula": "Sr2YAlCr2O7", "space_group": "Ima2", "property": "relaxed structure and formation energy", "method": {"name": "r²SCAN+U (U = 1 eV on Cr)", "program": "dft", "known_error": "On oxides and halides with a U in our tests, it missed measured formation enthalpies by 0.03 eV per atom and volumes by 1% on average. Its competing phases and elements may have used any of our builds. Put on one zero, their energies agreed within 0.13 meV per atom in nine of ten, but about one magnetic run in fifty ended in another state."}, "notes": ["A learned potential took the relaxation's first steps, and DFT finished it. No distortion of lower symmetry was looked for, except any that an order of spins or orbitals brings, so the crystal may be unstable against one.", "The hull is built from a list of measured and predicted phases of these elements, in the same method. Most of those were relaxed by a learned potential and then loosely by DFT, which in a few left the potential's cell as it was.", "The energies of the metals with a U, and of O₂, F₂ and Cl₂, each have a shift that is fitted to measured formation enthalpies.", "A label such as O1 counts that element's sites, in the structure's order.", "In our tests on oxides, the gap in r²SCAN with a U missed measured ones by 0.5 eV on average, and was about as often too wide as too narrow.", "r²SCAN+U can choose the wrong magnetic order, or give one to a crystal that really has none."], "caution": "Some of these results are doubtful; see the notes after them.", "structure": {"cell": {"a": 22.187, "b": 5.613, "c": 5.465}, "sites": [["Sr", "8c", 0.1547, 0.0207, 0], ["Y", "4a", 0, 0, 0.0032], ["Al", "4b", 0.25, 0.5742, 0.9751], ["Cr", "8c", 0.0702, 0.5007, 0.0073], ["O", "4b", 0.25, 0.6625, 0.66], ["O", "8c", 0.0654, 0.2253, 0.2321], ["O", "8c", 0.0694, 0.7236, 0.2848], ["O", "8c", 0.1795, 0.0558, 0.5257]], "relaxed_in": "r²SCAN+U (U = 1 eV on Cr)", "before_relaxation": {"source": "a calculated one from the Materials Project", "space_group": "Ima2", "cell": {"a": 22.634, "b": 5.737, "c": 5.57}, "sites": [["Sr", "8c", 0.1561, 0.0247, 0], ["Y", "4a", 0, 0, 0.0004], ["Al", "4b", 0.25, 0.575, 0.9845], ["Cr", "8c", 0.0762, 0.5017, 0.0081], ["O", "4b", 0.25, 0.6652, 0.6716], ["O", "8c", 0.0644, 0.2142, 0.2218], ["O", "8c", 0.0701, 0.7091, 0.3007], ["O", "8c", 0.1816, 0.0619, 0.5388]]}}, "values": {"formation_energy_eV_per_atom": -2.987, "energy_above_hull_meV_per_atom": 50, "band_gap_eV": 2.36, "gap_is_direct": false, "least_direct_gap_eV": 2.37, "density_g_per_cm3": 4.95, "volume_Å3_per_atom": 13.09, "magnetic_order": "antiferromagnetic", "kind_of_order_is_decided_in_this_method": true, "net_moment_μB_per_formula_unit": 0.0, "dimensions_of_bonding": 3, "is_polar": true, "nearest_neighbours_Å": {"Al–O": 1.75, "Cr–O": 1.97, "Y–O": 2.3, "Sr–O": 2.44}, "neighbours": {"Sr": "8 O at 2.44 to 2.96 Å [1 more O at 3.28 Å]", "Y": "8 O at 2.30 to 2.67 Å [YO₈ cube]", "Al": "4 O (2 at 1.75 and 2 at 1.79 Å) [AlO₄ tetrahedron, angles 105 to 127°]", "Cr": "5 O (3 at 1.97, 1 at 1.98 and 1 at 2.45 Å) [CrO₅ square pyramid]", "O1": "2 Al at 1.79 Å (140° apart) and 2 Sr at 2.51 Å", "O2": "2 Cr at 1.97 and 1.98 Å (167° apart), 2 Y at 2.30 and 2.58 Å and 2 Sr at 2.62 and 2.85 Å", "O3": "2 Cr at 1.97 Å (168° apart), 2 Y at 2.32 and 2.67 Å and 2 Sr at 2.62 and 2.96 Å", "O4": "1 Al at 1.75 Å, 3 Sr (1 at 2.44, 1 at 2.66 and 1 at 2.93 Å) and 1 Cr at 2.45 Å"}, "shortest_distances_of_other_pairs_Å": {"Cr–Cr": 3.12, "Y–Cr": 3.13, "Sr–Al": 3.28, "Sr–Cr": 3.28, "Al–Al": 3.37, "Sr–Y": 3.43, "Sr–Sr": 3.75, "Y–Y": 3.92}, "lowest_mixture_of_other_formulas": [{"formula": "Sr6Y2Al4O15", "space_group": "C2", "share_of_atoms": 0.519, "formation_energy_eV_per_atom": -3.428, "structure_is_from": "the Materials Project"}, {"formula": "SrCr2O4", "space_group": "Pmmn", "share_of_atoms": 0.247, "formation_energy_eV_per_atom": -2.66, "structure_is_from": "the Materials Project"}, {"formula": "YCrO3", "space_group": "Pnma", "share_of_atoms": 0.16, "formation_energy_eV_per_atom": -3.226, "structure_is_from": "the Materials Project"}, {"formula": "Cr", "share_of_atoms": 0.051}, {"formula": "SrY2O4", "space_group": "Pnma", "share_of_atoms": 0.022, "formation_energy_eV_per_atom": -3.711, "structure_is_from": "the Materials Project"}], "energy_above_that_mixture_meV_per_atom": 50}, "notes_on_the_results": {"notes": ["Through its 8 O, Sr shares faces with 2 Sr, 1 Y and 3 Cr, edges with 1 Al and 1 Cr, and corners with 5 Sr, 4 Y and 3 Al. Through its 8 O, Y shares faces with 2 Sr, edges with 4 Y and 8 Cr, and corners with 8 Sr. Through its 4 O, Al shares edges with 2 Sr, and corners with 6 Sr, 2 Al (Al–O–Al 140°) and 2 Cr. Through its 5 O, Cr shares faces with 3 Sr, edges with 1 Sr and 4 Y, and corners with 1 Al and 4 Cr (Cr–O–Cr 167 to 168°).", "The formation energy is relative to fcc Sr (ferromagnetic in r²SCAN, unlike the real metal; the moments lower that metal by about 8 meV per Sr atom), hcp Y (ferromagnetic in r²SCAN, unlike the real metal; the moments lower that metal by about 40 meV per Y atom), fcc Al, Cr's fitted energy and O₂'s fitted energy.", "No other structure of this formula was found to lie lower.", "The lowest calculated mixture of competing phases rests on the fitted energy of Cr, with which that metal's compounds are usually off by 0.1 eV for each of its atoms, and seldom by over 0.3. Alloys and other metal-rich compounds of Cr are left out in r²SCAN+U, and one of them might lower the mixture.", "Occupations of the d shells' natural orbitals, out of 1 for each spin, with U = 1 eV on Cr: Cr, majority 0.98 × 3, 0.79, 0.28 and minority 0.21, 0.13, 0.10, 0.08 × 2.", "The band gap is indirect, from a point near k = (1, 0.04, 0.23) to the zone-boundary point k = (1, 0, 0). At their nearest, the two edges' k-points lie 0.27 Å⁻¹ apart. The least direct gap lies at the zone-boundary point k = (1, 0, 0). Here k is in the reciprocal axes of the conventional cell."]}, "run_times": {"relaxation_and_ground_state": ["The learned potential PET-OMat, first guess at the structure, which DFT may not use (26 atoms): 11 s on 4 vCPUs (AMD EPYC).", "r²SCAN+U single point, 3 runs (26 atoms): from 29 s to 46 s (both of those: 25 k-points, spin-polarised) on 4 vCPUs (AMD EPYC), summing to 1.8 min.", "r²SCAN+U single point, 19 runs (spin-polarised): from 11 s (26 atoms, 64 k-points, light settings) to 69 s (52 atoms, 36 k-points, light settings) on 16 vCPUs (AMD EPYC), summing to 13 min.", "r²SCAN+U search for the lowest filling of the orbitals (26 atoms, 9 k-points, spin-polarised, light settings): 58 s on 4 vCPUs (AMD EPYC).", "r²SCAN+U relaxation, 3 runs (spin-polarised): from 33 s (26 atoms, 25 k-points, 7 steps) to 81 s (52 atoms, 15 k-points, 8 steps) on 16 vCPUs (AMD EPYC), summing to 2.6 min.", "r²SCAN+U single point with band energies, 2 runs (26 atoms, 147 k-points, spin-polarised): 60 s (bands at 27 k-points) and 71 s (bands at 82 k-points) on 16 vCPUs (AMD EPYC).", "Together these used 4.8 vCPU-hours."]}}